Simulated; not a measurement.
{"formula": "V2MoPt", "space_group": "P4/mmm", "property": "magnetic moments under pressure", "method": {"name": "r²SCAN, from cells of slightly less and more volume with the shape and atoms relaxed, at 0 K", "program": "dft", "known_error": "In our tests of r²SCAN on three strongly magnetic metals, the net moment's fall with pressure was within 12% of the measured one in two of them, but three times too small in YFe₂, and in 29 crystals whose d ln m/d ln V was 1 or more, another meta-GGA found no magnetic order in half, and typically differed by a factor of two in the rest."}, "notes": ["r²SCAN can give V, Cr or Mn moments that are too large, or that the real metal lacks, and may then make it far too soft. In one test, on ten metals in which a third or more of the atoms were of those elements and had at least 1 μB, three bulk moduli were 24 to 43% below the measured ones, and the rest within 18%.", "The values leave out spin–orbit coupling.", "The remaining notes are on the crystal's structure and ground state.", "r²SCAN can give a metal moments that are too large, or that the real one lacks, and can choose the wrong order."], "structure": {"cell": {"a": 4.247, "c": 3.208}, "sites": [["V", "2e", 0, 0.5, 0.5], ["Mo", "1a", 0, 0, 0], ["Pt", "1c", 0.5, 0.5, 0]], "relaxed_in": "r²SCAN", "starting_structure": "a calculated one from the Alexandria database"}, "values": {"log_moment_slope_with_log_volume": 3.32, "hydrostatic_bulk_modulus_GPa": 213}, "ground_state": {"method": "r²SCAN", "program": "dft", "energy_above_hull_meV_per_atom": 88, "magnetic_order": "ferrimagnetic"}, "notes_on_the_results": {"notes": ["With 2% less and more volume (steps of 0.02 in ln V), and the shape and atoms relaxed, in the same magnetic order, the pressure changes by +4.47 and −4.06 GPa, which is a bulk modulus of 213 GPa. Each 1% of volume changes a by 0.38% and c by 0.23%.", "The integral of the spin density's size, which is 0.83 μB per atom, changes by −6.63% when squeezed and by +6.66% when stretched, so d ln m/d ln V is 3.32. The net moment changes by −0.065 and +0.059 μB per formula unit."]}, "run_times": {"this_property": ["r²SCAN relaxation in a fixed cell, 7 runs (4 atoms, 3,630 k-points, spin-polarised, 1 step): 10 to 23 s each on 16 vCPUs (Intel Xeon), summing to 95 s."]}}